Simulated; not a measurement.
{"formula": "Ta2NbO7F", "space_group": "Cmmm", "property": "surface energy and band edges", "of": {"face": "(1 2 0)", "termination": "O, with TaO at 0.11 Å beneath it as cut"}, "method": {"name": "r²SCAN on a slab, with HSE06 for the band edges that are marked so", "program": "dft", "known_error": "In our tests on ten faces, ionisation energies were on average 0.4 eV off in HSE06 and 0.8 in r²SCAN, and up to 1.1 and 1.7 too low (MgO), and seven faces' affinities 0.3 and 0.4 eV off on average, and up to 0.9 and 1.2; the surface energy is untested."}, "notes": ["The band edges are the crystal's own, and leave out the face's states in the gap.", "The cut breaks 6.2 Ta–O (2.07 Å), 3.1 Nb–O (2.00 Å) and 3.1 Ta–F (2.12 Å) bonds per nm², for the two new faces together.", "The slab is bare and stoichiometric. A learned potential (PET-OMat) chose its cut and starting positions, from which r²SCAN relaxed it, with its middle held. A reconstruction may have been missed.", "The values leave out spin–orbit coupling.", "The remaining notes are on the crystal's structure and ground state.", "The gap in r²SCAN is typically 20 to 30% too narrow, by our tests."], "caution": "Some of these results are doubtful; see the notes after them.", "structure": {"cell": {"a": 6.445, "b": 10.713, "c": 3.842}, "sites": [["Ta", "4i", 0, 0.3019, 0], ["Nb", "2a", 0, 0, 0], ["O", "2d", 0, 0, 0.5], ["O", "4j", 0, 0.3147, 0.5], ["O", "8p", 0.1913, 0.1464, 0], ["F", "2b", 0.5, 0, 0]], "relaxed_in": "r²SCAN", "starting_structure": "a calculated one, made by putting other elements into a structure from the Materials Project or the Crystallography Open Database and relaxing it with the learned potential PET-OMat", "slab": {"atoms": 88, "thickness_A": 16.5, "surface_cell": {"a": 3.84, "b": 16.76, "gamma": 90.0}}}, "values": {"surface_energy_J_per_m2": 0.96, "ionisation_energy_eV": 6.99, "electron_affinity_eV": 4.71, "ionisation_energy_hse06_eV": 7.7, "electron_affinity_hse06_eV": 4.48, "gap_at_face_eV": 1.94, "filled_surface_states_above_valence_top_eV": 0.33, "tensile_surface_stress_averaged_over_directions_N_per_m": 2.0, "outer_atoms_move_out_from_slab_middle_A": {"O": 0.2}}, "ground_state": {"method": "r²SCAN", "program": "dft", "energy_above_hull_meV_per_atom": 11, "magnetic_order": "none"}, "notes_on_the_results": {"notes": ["The surface stress isn't converged with thickness: a thinner slab gives 2.4 N/m."]}, "run_times": {"this_property": ["The learned potential PET-OMat, first guess at the structure, which DFT may not use (11 atoms): 9 s on 4 vCPUs (Intel Xeon).", "The learned potential PET-OMat, screening and relaxations of candidate slabs, 4 runs (at most 128 atoms): from 2.0 min (1 face) to 11 min (13 faces) on 16 vCPUs, summing to 20 min.", "r²SCAN relaxation in a fixed cell, 6 runs (cell with vacuum): from 18 s (44 atoms, 10 k-points, 6 steps) to 40 s (66 atoms, 9 k-points, 10 steps) on 16 vCPUs, summing to 2.7 min.", "r²SCAN single point, 8 runs: from 7 s (11 atoms, 96 k-points) to 82 s (44 atoms, 12 k-points, cell with vacuum) on 4 vCPUs, summing to 4.1 min.", "r²SCAN single point, 8 runs: from 16 s (44 atoms, 12 k-points, cell with vacuum) to 4.2 min (88 atoms, 60 k-points, cell with vacuum) on 16 vCPUs (AMD EPYC), summing to 7.3 min.", "r²SCAN single point with band energies, 3 runs (12 k-points, cell with vacuum): from 34 s (66 atoms, bands at 16 k-points) to 67 s (88 atoms, bands at 21 k-points) on 16 vCPUs (AMD EPYC), summing to 2.3 min.", "r²SCAN single point with band energies, 2 runs (11 atoms, bands at 1 k-point): 10 s (60 k-points) and 11 s (90 k-points) on 4 vCPUs (Intel Xeon).", "HSE06 single point with band energies (11 atoms, 90 k-points, bands at 6 k-points): 19 s on 16 vCPUs (AMD EPYC).", "HSE06 single point, 3 runs (cell with vacuum): from 69 s (44 atoms, 8 k-points) to 2.7 min (44 atoms, 4 k-points) on 16 vCPUs (AMD EPYC), summing to 5.0 min.", "Together these used 10 vCPU-hours.", "These runs were for 4 cuts of its faces together."]}}